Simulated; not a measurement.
{"formula": "ScHfZr4Si4", "space_group": "P4/m", "property": "relaxed structure and formation energy", "method": {"name": "r²SCAN", "program": "dft", "known_error": "On alloys and other crystals with few anions or none in our tests, it missed measured formation enthalpies by 0.05 eV per atom and volumes by 1.5% on average. Its competing phases and elements may have used one too. Put on one zero, their energies agreed within 0.13 meV per atom in nine of ten, but about one magnetic run in fifty ended in another state."}, "notes": ["A learned potential took the relaxation's first steps, and DFT finished it. No distortion of lower symmetry was looked for, except any that an order of spins or orbitals brings, so the crystal may be unstable against one.", "The values with spin–orbit coupling rest on a further run, with no atom moved and the spins started along c. All the others leave it out.", "The hull is built from a list of measured and predicted phases of these elements, in the same method. Most of those were relaxed by a learned potential and then loosely by DFT, which in a few left the potential's cell as it was.", "In our tests the cohesive energies of 22 transition metals missed by 0.4 eV per atom on average, and a compound carries its elements' errors in proportion.", "The states at the Fermi level are averaged over about 0.1 eV.", "Our list of phases has no other structure of this formula, so none was compared."], "caution": "Some of these results are doubtful; see the notes after them.", "structure": {"cell": {"a": 7.068, "c": 3.733}, "sites": [["Sc", "1a", 0, 0, 0], ["Hf", "1c", 0.5, 0.5, 0], ["Zr", "4k", 0.1748, 0.3309, 0.5], ["Si", "4j", 0.1238, 0.6228, 0]], "relaxed_in": "r²SCAN", "before_relaxation": {"source": "a calculated one, made by putting other elements into a structure from the Materials Project or the Crystallography Open Database and relaxing it with the learned potential PET-OMat", "space_group": "P4/m", "cell": {"a": 7.073, "c": 3.736}, "sites": [["Sc", "1a", 0, 0, 0], ["Hf", "1c", 0.5, 0.5, 0], ["Zr", "4k", 0.1755, 0.3293, 0.5], ["Si", "4j", 0.124, 0.6229, 0]]}}, "values": {"formation_energy_eV_per_atom": -0.894, "energy_above_hull_meV_per_atom": 9, "cohesive_energy_eV_per_atom": 6.08, "band_gap_eV": 0.0, "states_at_fermi_level_per_eV_per_atom": 0.61, "unenhanced_sommerfeld_coefficient_mJ_per_K2_per_mol_of_atoms": 1.43, "density_g_per_cm3": 6.24, "volume_Å3_per_atom": 18.65, "magnetic_order": "ferromagnetic", "kind_of_order_is_decided_in_this_method": true, "net_moment_μB_per_formula_unit": 1.19, "formation_energy_with_spin_orbit_eV_per_atom": -0.895, "band_gap_with_spin_orbit_eV": 0.0, "states_at_fermi_level_with_spin_orbit_per_eV_per_atom": 0.61, "dimensions_of_bonding": 3, "is_polar": false, "nearest_neighbours_Å": {"Si–Si": 2.46, "Zr–Si": 2.77, "Hf–Si": 2.8, "Sc–Si": 2.81}, "neighbours": {"Sc": "4 Si at 2.81 Å and 8 Zr at 3.24 Å [distorted cuboctahedron]", "Hf": "4 Si at 2.80 Å, 8 Zr at 3.19 Å and 2 Hf at 3.73 Å", "Zr": "6 Si (2 at 2.77, 2 at 2.81 and 2 at 2.84 Å), 2 Hf at 3.19 Å, 2 Sc at 3.24 Å and 7 Zr at 3.44 to 3.74 Å", "Si": "1 Si at 2.46 Å, 6 Zr (2 at 2.77, 2 at 2.81 and 2 at 2.84 Å), 1 Hf at 2.80 Å and 1 Sc at 2.81 Å"}, "shortest_distances_of_other_pairs_Å": {"Sc–Sc": 3.73}, "lowest_mixture_of_other_formulas": [{"formula": "HfZr2Si2", "space_group": "P4/mbm", "share_of_atoms": 0.5, "formation_energy_eV_per_atom": -0.911, "structure_is_from": "OQMD"}, {"formula": "Zr3Si2", "space_group": "P4/mbm", "share_of_atoms": 0.3, "formation_energy_eV_per_atom": -0.928, "structure_is_from": "the Materials Project"}, {"formula": "Sc5Si3", "space_group": "P6_3/mcm", "share_of_atoms": 0.16, "formation_energy_eV_per_atom": -0.81, "structure_is_from": "the Materials Project"}, {"formula": "ZrSi", "space_group": "Cmcm", "share_of_atoms": 0.04, "formation_energy_eV_per_atom": -0.98, "structure_is_from": "the Materials Project"}], "energy_above_that_mixture_meV_per_atom": 9}, "notes_on_the_results": {"notes": ["The formation energy is relative to hcp Sc (ferromagnetic in r²SCAN, unlike the real metal; the moments lower that metal by about 40 meV per Sc atom), hcp Hf, ω-Zr (lower in r²SCAN than its usual form) and diamond Si.", "DFT often gives a metal weak moments that the real one lacks, so this one's may not be real."]}, "run_times": {"relaxation_and_ground_state": ["The learned potential PET-MAD, first guess at the structure, which DFT may not use (10 atoms): 12 s on 4 vCPUs (AMD EPYC).", "r²SCAN single point, 7 runs (10 atoms): from 10 s (180 k-points, light settings) to 23 s (450 k-points) on 4 vCPUs (AMD EPYC), summing to 2.0 min.", "r²SCAN single point, 7 runs (spin-polarised): from 14 s (10 atoms, 450 k-points) to 95 s (40 atoms, 54 k-points, light settings) on 16 vCPUs (AMD EPYC), summing to 4.3 min.", "r²SCAN relaxation (10 atoms, 192 k-points, spin-polarised, 5 steps): 20 s on 16 vCPUs (AMD EPYC).", "r²SCAN single point (20 atoms, 96 k-points, spin-polarised, light settings): 27 s on 16 vCPUs (AMD EPYC).", "r²SCAN single point with band energies (10 atoms, 450 k-points, bands at 176 k-points, spin-polarised): 19 s on 16 vCPUs (AMD EPYC).", "r²SCAN single point with density of states (10 atoms, 108 k-points, 864-point k-mesh for the density of states, spin-polarised): 13 s on 16 vCPUs (AMD EPYC).", "r²SCAN+SOC single point with density of states (10 atoms, 108 k-points, 864-point k-mesh for the density of states): 87 s on 16 vCPUs (AMD EPYC).", "Together these used 2.0 vCPU-hours."]}}